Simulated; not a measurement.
{"material": "amorphous SiO₂/largely crystalline HfO₂ with an oxide layer of Nb, at 10.9×10¹⁴ cations/cm²", "family": "thinner and thicker dipole layers between amorphous silica and largely crystalline hafnia", "design": {"dopant": "Nb", "codopant": null, "share": 50, "cations": 12}, "added_cations_1e14_per_cm2": {"Nb": 10.88}, "method": "Learned potentials made this structure. NEP89 quenched the two films, and PET-MAD relaxed them, and then, with every mass set to 25 u, melted the middle of the stack at 5000 K, held it at 3200 K for 4.5 ps, cooled it to 1400 K in 9 ps and then to 100 K, and relaxed it. r²SCAN at 500 eV (PAW, Γ point, dipole correction) then relaxed it for up to 12 steps, towards 0.12 eV/Å. Atoms tagged 0 stayed where the potentials put them, and those tagged 2 moved as one body. The undoped stacks' and crystalline oxides' values were calculated beforehand in the DFT code, with the same PAW files. A threshold shift is the vacuum step of a blank, which is the same stack with a layer of HfO₂, less this stack's. The blank's layer has as many cations as this one. What HSE06 adds to the blank is taken from a blank with eight. No cell was tested for whether bonds still join the silica to the hafnia.", "check_against_measurements": "At this dose the method failed its check. With La, Al and Y, mean shifts from the blank were 0.37 V off, where predicting no shift gives 0.29, though the three came out in the measured order. From the stack with no layer, which wasn't the check's zero, they were 0.20 V off. The measured values were interpolated or scaled from other doses, and the other elements and quantities are unchecked at this one. No measured shift was compared for Nb.", "limits": "There is no silicon channel, gate metal or fixed charge, and the layer was put at the interface by hand. The potentials have no explicit long-range electrostatics. PET-MAD's energies favour large dipoles more than r²SCAN's do, so it probably exaggerates differences between layers. The slab's free faces can set its gap. The melt's height is fixed by an assumed volume for each oxide, which the added thickness mostly repeats.", "note": "This is one small glass. Its step scatters from glass to glass by 0.6 to 1.2 V, depending on the layer, so only the mean of many is a prediction. A state's shares are as the DFT code divides it among the atoms, and another division would give other shares.", "zero_of_the_shifts": "The blank only adds HfO₂ to HfO₂, which should shift nothing, yet its vacuum step lies 0.41 ± 0.05 V from that of the stack with no layer, for an unknown cause. So the zero of these shifts is unsure by about that much, and those from the blank were mostly more negative than the measured ones.", "threshold_shift_of_all_cells_V": {"mean": -0.447, "standard_error": 0.063, "cells": 127, "mean_from_the_stack_with_no_layer": -0.03}, "r2SCAN": {"vacuum_step_hafnia_less_silica_eV": -1.715, "slab_gap_eV": 3.333, "highest_filled_state_shares": {"O": 0.96, "Si": 0.0, "Hf": 0.02, "Nb": 0.02}, "lowest_empty_state_shares": {"O": 0.3, "Si": 0.0, "Hf": 0.05, "Nb": 0.65}, "threshold_shift_V": -0.156, "largest_force_left_eV_per_angstrom": 0.111, "dopants": {"Nb": {"effective_coordination_number": 4.78, "oxygen_bond_angstrom": 1.922, "share_of_its_oxygens_on_Si": 0.1, "share_of_its_oxygens_on_Hf": 0.4}}, "Si_O_Si_bridges": 46, "oxygens_on_one_Si": 4, "O_O_bonds": 0}, "structure_from_the_learned_potentials": {"cell_angstrom": [10.5, 10.5, 31.0], "elements": "O Si Si O Si Si O O O O O O O O Si Si O Si O O Si O Si O O O O O O O O O Si Si Si Si O Si O O O O O O O O O Si Si Si O O Si O Si Si Si O O Si O Si O O O O O O O O Si O O O O Hf O Hf Hf O O Hf O O Hf O O O O O O O O O Hf O O O O Hf Hf O Hf Hf Hf O O Hf O Hf O O Hf Hf Hf O Hf O Hf Hf O Hf O O O O O O O O O O O O Hf O O Hf O O Hf Hf O O Nb O O Nb O Nb O O O O O Nb O O Nb O O O O O O O O O Nb Nb O O Nb Nb O O O O Nb O O O O Nb O Nb", "tags": "001111010100100111101010100001111000001110011111100001000101111000001001212112212111211222221112121212211222212222211212111111122121111222211212111111111111111111111111111111111111111111", "positions_angstrom": [[3.792, 8.636, 7.563], [7.759, 6.128, 5.83], [9.77, 0.988, 9.264], [5.148, 9.638, 12.114], [10.463, 8.713, 8.794], [1.577, 10.14, 10.715], [2.529, 9.743, 5.634], [3.938, 5.236, 9.719], [0.84, 8.974, 7.438], [9.694, 7.315, 8.913], [9.82, 1.981, 7.966], [0.315, 0.647, 5.946], [0.931, 8.781, 10.106], [5.934, 2.507, 5.54], [5.158, 8.145, 8.305], [5.748, 0.601, 11.717], [7.949, 3.484, 11.735], [3.186, 1.186, 8.998], [4.6, 1.699, 12.033], [5.305, 6.587, 7.922], [0.618, 2.624, 13.173], [7.894, 6.068, 7.441], [4.61, 5.401, 11.18], [7.062, 10.428, 5.494], [6.485, 3.103, 9.548], [6.581, 5.103, 5.382], [7.075, 1.338, 7.692], [5.059, 8.904, 5.257], [7.426, 7.683, 5.421], [5.368, 8.297, 9.897], [1.718, 9.98, 12.328], [6.109, 0.574, 10.139], [7.327, 4.205, 10.419], [0.003, 4.905, 5.969], [1.467, 10.311, 6.719], [2.9, 5.617, 5.763], [6.392, 8.9, 7.562], [5.436, 4.038, 5.848], [3.869, 4.202, 12.01], [4.37, 6.897, 11.799], [8.659, 1.512, 10.287], [0.161, 3.307, 5.816], [8.515, 2.015, 5.643], [6.211, 5.251, 10.947], [8.281, 8.644, 14.798], [0.632, 0.869, 10.177], [3.072, 2.496, 9.995], [8.404, 1.93, 11.837], [6.097, 1.644, 8.928], [7.073, 1.446, 6.074], [10.377, 5.223, 7.568], [4.625, 1.343, 8.272], [3.629, 8.592, 5.928], [8.553, 4.96, 9.636], [6.535, 8.962, 5.923], [9.963, 1.967, 6.346], [4.356, 5.309, 8.187], [2.011, 2.289, 12.395], [9.2, 5.596, 5.248], [3.371, 2.675, 11.611], [3.033, 10.428, 10.046], [5.438, 8.135, 11.526], [9.418, 9.961, 8.823], [1.372, 5.433, 5.295], [4.016, 4.548, 5.176], [2.956, 5.472, 7.389], [5.168, 4.098, 7.463], [2.117, 0.875, 7.793], [9.796, 1.805, 12.649], [3.246, 7.139, 5.356], [9.157, 5.873, 8.421], [7.171, 1.03, 12.432], [4.22, 7.393, 25.824], [2.393, 3.987, 20.106], [0.723, 10.207, 25.779], [5.876, 10.457, 21.649], [2.311, 1.496, 16.64], [0.722, 3.587, 24.289], [4.223, 8.839, 24.302], [3.206, 8.917, 15.059], [5.974, 5.002, 23.807], [2.422, 5.261, 21.684], [2.88, 4.176, 16.947], [2.159, 6.612, 19.959], [4.222, 3.586, 24.291], [6.646, 9.41, 19.884], [0.736, 3.872, 22.143], [5.974, 10.252, 23.817], [0.722, 4.952, 25.764], [7.72, 10.206, 25.778], [7.724, 4.954, 25.764], [2.472, 5.001, 23.808], [7.741, 3.905, 22.15], [2.373, 9.045, 20.168], [2.521, 10.476, 21.659], [7.72, 2.149, 25.82], [0.691, 6.425, 21.964], [7.72, 7.393, 25.822], [4.146, 6.397, 21.694], [5.971, 6.249, 25.394], [5.743, 4.673, 18.181], [4.22, 2.147, 25.822], [0.722, 8.84, 24.304], [0.633, 7.918, 20.573], [7.915, 2.683, 20.39], [2.473, 2.472, 24.007], [9.472, 7.726, 24.012], [7.722, 8.84, 24.303], [9.471, 10.252, 23.822], [5.933, 5.328, 21.702], [5.971, 7.726, 24.011], [2.471, 10.253, 23.819], [9.471, 6.247, 25.394], [9.47, 1.005, 25.403], [2.472, 6.248, 25.394], [0.708, 9.109, 22.18], [0.739, 2.575, 20.421], [0.722, 2.149, 25.818], [9.473, 0.092, 21.696], [5.971, 1.001, 25.401], [2.486, 1.414, 20.19], [9.455, 5.259, 21.731], [0.359, 9.232, 14.992], [4.355, 9.052, 21.835], [7.603, 1.162, 21.737], [4.451, 2.97, 18.478], [9.445, 9.164, 20.248], [9.471, 2.474, 24.008], [4.226, 10.205, 25.776], [9.532, 1.433, 20.188], [4.223, 4.952, 25.764], [0.372, 5.447, 18.113], [4.217, 1.148, 22.064], [2.539, 6.957, 17.136], [4.048, 7.65, 19.966], [9.473, 5.001, 23.806], [5.97, 2.473, 24.008], [7.721, 3.588, 24.289], [2.472, 7.727, 24.012], [4.21, 3.897, 22.103], [4.104, 2.576, 20.462], [2.472, 1.003, 25.402], [6.156, 6.908, 20.183], [0.722, 7.393, 25.823], [9.165, 9.165, 16.324], [1.417, 7.24, 13.168], [7.592, 9.731, 17.307], [3.936, 2.356, 16.653], [9.956, 0.475, 16.763], [7.792, 7.882, 20.636], [3.96, 3.047, 14.842], [9.543, 3.577, 16.546], [9.502, 3.929, 20.239], [9.565, 7.67, 17.223], [5.264, 6.022, 16.668], [1.75, 8.906, 13.925], [6.13, 5.41, 13.915], [8.031, 6.048, 15.638], [4.786, 4.806, 15.053], [5.782, 7.956, 15.091], [0.699, 2.572, 18.382], [6.768, 7.702, 12.346], [4.19, 5.753, 18.985], [5.694, 3.642, 16.455], [4.573, 8.382, 17.997], [5.377, 0.986, 19.928], [9.334, 6.753, 20.216], [0.154, 5.74, 15.379], [6.392, 0.319, 18.301], [7.218, 7.079, 14.148], [8.96, 6.477, 13.169], [7.691, 9.077, 22.173], [4.258, 7.673, 16.263], [0.108, 5.893, 13.619], [5.11, 0.8, 17.013], [0.377, 4.206, 12.831], [0.722, 2.355, 14.738], [0.755, 1.094, 21.939], [2.252, 5.452, 18.132], [7.39, 1.826, 18.543], [6.09, 3.915, 20.196], [7.757, 5.104, 18.17], [7.698, 6.454, 22.042], [0.358, 2.078, 16.658], [3.585, 6.168, 14.873], [9.197, 5.371, 16.991]]}, "structure_after_r2SCAN": {"cell_angstrom": [10.5, 10.5, 31.0], "elements": "O Si Si O Si Si O O O O O O O O Si Si O Si O O Si O Si O O O O O O O O O Si Si Si Si O Si O O O O O O O O O Si Si Si O O Si O Si Si Si O O Si O Si O O O O O O O O Si O O O O Hf O Hf Hf O O Hf O O Hf O O O O O O O O O Hf O O O O Hf Hf O Hf Hf Hf O O Hf O Hf O O Hf Hf Hf O Hf O Hf Hf O Hf O O O O O O O O O O O O Hf O O Hf O O Hf Hf O O Nb O O Nb O Nb O O O O O Nb O O Nb O O O O O O O O O Nb Nb O O Nb Nb O O O O Nb O O O O Nb O Nb", "tags": "001111010100100111101010100001111000001110011111100001000101111000001001212112212111211222221112121212211222212222211212111111122121111222211212111111111111111111111111111111111111111111", "positions_angstrom": [[3.792, 8.636, 7.563], [7.759, 6.128, 5.83], [9.747, 0.984, 9.25], [5.141, 9.637, 12.118], [10.454, 8.714, 8.784], [1.563, 10.168, 10.675], [2.529, 9.743, 5.634], [3.926, 5.246, 9.715], [0.84, 8.974, 7.438], [9.69, 7.314, 8.916], [9.82, 1.981, 7.966], [0.315, 0.647, 5.946], [0.928, 8.8, 10.089], [5.934, 2.507, 5.54], [5.158, 8.145, 8.305], [5.747, 0.591, 11.704], [7.92, 3.474, 11.725], [3.186, 1.196, 8.986], [4.606, 1.701, 11.996], [5.305, 6.587, 7.922], [0.61, 2.666, 13.037], [7.894, 6.068, 7.441], [4.619, 5.415, 11.162], [7.062, 10.428, 5.494], [6.47, 3.096, 9.545], [6.581, 5.103, 5.382], [7.075, 1.338, 7.692], [5.059, 8.904, 5.257], [7.426, 7.683, 5.421], [5.331, 8.33, 9.883], [1.683, 10.039, 12.288], [6.113, 0.558, 10.129], [7.323, 4.2, 10.4], [0.003, 4.905, 5.969], [1.467, 10.311, 6.719], [2.9, 5.617, 5.763], [6.392, 8.9, 7.562], [5.436, 4.038, 5.848], [3.89, 4.206, 11.994], [4.365, 6.908, 11.776], [8.631, 1.51, 10.264], [0.161, 3.307, 5.816], [8.515, 2.015, 5.643], [6.212, 5.263, 10.898], [8.242, 8.616, 14.625], [0.616, 0.89, 10.145], [3.084, 2.522, 9.96], [8.386, 1.923, 11.813], [6.096, 1.635, 8.926], [7.073, 1.446, 6.074], [10.377, 5.223, 7.568], [4.625, 1.343, 8.272], [3.629, 8.592, 5.928], [8.559, 4.939, 9.622], [6.535, 8.962, 5.923], [9.963, 1.967, 6.346], [4.356, 5.309, 8.187], [2.015, 2.282, 12.322], [9.2, 5.596, 5.248], [3.387, 2.683, 11.574], [3.032, 10.45, 10.042], [5.425, 8.148, 11.494], [9.402, 9.957, 8.809], [1.372, 5.433, 5.295], [4.016, 4.548, 5.176], [2.956, 5.472, 7.389], [5.168, 4.098, 7.463], [2.117, 0.875, 7.793], [9.792, 1.797, 12.599], [3.246, 7.139, 5.356], [9.157, 5.873, 8.421], [7.169, 1.013, 12.424], [4.118, 7.341, 25.554], [2.307, 3.948, 19.854], [0.621, 10.155, 25.509], [5.786, 10.417, 21.394], [2.248, 1.462, 16.454], [0.62, 3.535, 24.019], [4.121, 8.787, 24.032], [3.176, 8.948, 14.946], [5.873, 4.95, 23.537], [2.326, 5.224, 21.423], [2.88, 4.18, 16.656], [2.073, 6.556, 19.712], [4.12, 3.534, 24.021], [6.555, 9.384, 19.631], [0.639, 3.827, 21.877], [5.872, 10.2, 23.547], [0.62, 4.901, 25.494], [7.618, 10.155, 25.508], [7.622, 4.902, 25.494], [2.371, 4.949, 23.538], [7.632, 3.86, 21.886], [2.276, 8.991, 19.907], [2.425, 10.422, 21.388], [7.618, 2.097, 25.55], [0.582, 6.379, 21.691], [7.618, 7.342, 25.553], [4.048, 6.357, 21.446], [5.869, 6.197, 25.124], [5.664, 4.61, 17.931], [4.118, 2.095, 25.552], [0.62, 8.789, 24.034], [0.529, 7.859, 20.293], [7.804, 2.616, 20.146], [2.371, 2.42, 23.737], [9.37, 7.674, 23.742], [7.62, 8.788, 24.033], [9.369, 10.201, 23.552], [5.826, 5.288, 21.44], [5.869, 7.674, 23.741], [2.37, 10.201, 23.55], [9.369, 6.196, 25.124], [9.368, 0.954, 25.133], [2.37, 6.197, 25.124], [0.603, 9.054, 21.902], [0.64, 2.53, 20.182], [0.62, 2.097, 25.549], [9.386, 0.035, 21.426], [5.87, 0.95, 25.131], [2.393, 1.365, 19.937], [9.347, 5.212, 21.461], [0.314, 9.211, 14.877], [4.259, 9.015, 21.578], [7.528, 1.103, 21.504], [4.346, 2.908, 18.228], [9.342, 9.112, 19.981], [9.369, 2.422, 23.738], [4.124, 10.153, 25.506], [9.439, 1.381, 19.923], [4.121, 4.901, 25.494], [0.3, 5.41, 17.909], [4.119, 1.101, 21.799], [2.485, 6.916, 16.956], [3.945, 7.599, 19.709], [9.371, 4.949, 23.537], [5.868, 2.422, 23.738], [7.619, 3.536, 24.02], [2.371, 7.675, 23.742], [4.114, 3.856, 21.843], [4.008, 2.532, 20.21], [2.37, 0.952, 25.132], [6.059, 6.859, 19.923], [0.62, 7.341, 25.553], [9.125, 9.142, 16.142], [1.393, 7.258, 13.036], [7.542, 9.731, 17.098], [3.888, 2.283, 16.405], [9.897, 0.474, 16.58], [7.685, 7.832, 20.378], [3.875, 2.996, 14.606], [9.426, 3.532, 16.374], [9.385, 3.87, 19.989], [9.499, 7.651, 17.05], [5.196, 5.963, 16.445], [1.714, 8.909, 13.816], [6.032, 5.405, 13.757], [7.992, 6.027, 15.448], [4.663, 4.775, 14.852], [5.746, 7.94, 14.92], [0.674, 2.628, 18.151], [6.8, 7.701, 12.205], [4.11, 5.681, 18.764], [5.618, 3.58, 16.205], [4.519, 8.335, 17.795], [5.37, 1.014, 19.707], [9.216, 6.697, 19.954], [0.083, 5.676, 15.189], [6.343, 0.306, 18.058], [7.195, 7.031, 14.002], [8.935, 6.443, 13.011], [7.593, 9.018, 21.909], [4.222, 7.654, 16.045], [0.09, 5.884, 13.436], [5.05, 0.731, 16.758], [0.371, 4.219, 12.599], [0.72, 2.493, 14.616], [0.66, 1.043, 21.682], [2.201, 5.387, 17.895], [7.308, 1.844, 18.252], [5.997, 3.876, 19.942], [7.664, 5.071, 17.954], [7.592, 6.413, 21.788], [0.29, 2.067, 16.464], [3.51, 6.206, 14.68], [9.145, 5.318, 16.821]]}, "run_times": ["melt and quench of 2 cells with the learned potential PET-MAD, 64 runs (186 atoms): 3,165 to 6,610 s each on 4 vCPUs (AMD EPYC, Intel Xeon).", "r²SCAN relaxation, 128 runs (186 atoms): 113 to 1,153 s each on 16 vCPUs (AMD EPYC, Intel Xeon).", "HSE06 single point, 4 runs (186 atoms): 591 to 1,228 s each on 16 vCPUs (AMD EPYC, Intel Xeon)."]}